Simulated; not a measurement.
{"material": "amorphous SiO₂/largely crystalline HfO₂ with an oxide layer of 75% Ti and 25% W", "family": "dipole layers between amorphous silica and largely crystalline hafnia", "design": {"dopant": "W", "codopant": "Ti", "share": 75}, "added_cations_1e14_per_cm2": {"Ti": 5.44, "W": 1.81}, "method": "Learned potentials made this structure. NEP89 quenched the two films, and PET-MAD relaxed them, and then, with every mass set to 25 u, melted the middle of the stack at 5000 K, held it at 3200 K for 4.5 ps, cooled it to 1400 K in 9 ps and then to 100 K, and relaxed it. r²SCAN at 500 eV (PAW, Γ point, dipole correction) then relaxed it for up to 12 steps, towards 0.12 eV/Å. Atoms tagged 0 stayed where the potentials put them, and those tagged 2 moved as one body. The undoped stacks' and crystalline oxides' values were calculated beforehand in the DFT code, with the same PAW files. A threshold shift is the vacuum step of a blank, which is the same stack with a layer of HfO₂, less this stack's.", "check_against_measurements": "This method missed its check: for six elements, differences between mean shifts were 0.32 V off, where 0.25 was allowed and predicting no change gives 0.44. That supports a large change's direction, and not its size. The other quantities are unchecked. Measured with Ti alone, in other stacks: about +0.25 V for 1 nm of its oxide (Maeng et al., Applied Physics Letters 96, 082905, 2010). No measured shift was compared for W.", "limits": "There is no silicon channel, gate metal or fixed charge, and the layer was put at the interface by hand. The potentials have no explicit long-range electrostatics. PET-MAD's energies favour large dipoles more than r²SCAN's do, so it probably exaggerates differences between layers. The slab's free faces can set its gap. The melt's height is fixed by an assumed volume for each oxide, which the added thickness mostly repeats.", "note": "This is one small glass. Its step scatters from glass to glass by 0.6 to 1.2 V, depending on the layer, so only the mean of many is a prediction. A state's shares are as the DFT code divides it among the atoms, and another division would give other shares.", "zero_of_the_shifts": "The blank only adds HfO₂ to HfO₂, which should shift nothing, yet its vacuum step lies 0.26 ± 0.05 V from that of the stack with no layer, for an unknown cause. So the zero of these shifts is unsure by about that much, and those from the blank were mostly more negative than the measured ones. This layer's mean shift is negative from the blank and positive from the stack with no layer, so the calculation doesn't show which way it moves a threshold.", "threshold_shift_of_all_cells_V": {"mean": -0.244, "standard_error": 0.078, "cells": 125, "mean_from_the_stack_with_no_layer": 0.011}, "r2SCAN": {"vacuum_step_hafnia_less_silica_eV": -1.654, "slab_gap_eV": 2.324, "highest_filled_state_shares": {"O": 0.93, "Si": 0.06, "Hf": 0.0, "Ti": 0.0, "W": 0.0}, "lowest_empty_state_shares": {"O": 0.36, "Si": 0.0, "Hf": 0.06, "Ti": 0.17, "W": 0.4}, "threshold_shift_V": 0.014, "largest_force_left_eV_per_angstrom": 0.087, "dopants": {"Ti": {"effective_coordination_number": 4.13, "oxygen_bond_angstrom": 1.839, "share_of_its_oxygens_on_Si": 0.38, "share_of_its_oxygens_on_Hf": 0.33}, "W": {"effective_coordination_number": 4.73, "oxygen_bond_angstrom": 1.838, "share_of_its_oxygens_on_Si": 0.1, "share_of_its_oxygens_on_Hf": 0.5}}, "Si_O_Si_bridges": 41, "oxygens_on_one_Si": 13, "O_O_bonds": 0}, "HSE06_on_that_structure": {"vacuum_step_hafnia_less_silica_eV": -1.772, "slab_gap_eV": 3.442}, "structure_from_the_learned_potentials": {"cell_angstrom": [10.5, 10.5, 29.0], "elements": "O O Si O Si O Si O O O O Si O Si O O Si O O O O O O Si O O O O Si O O O Si Si Si O O Si O O Si O Si O O Si Si O O Si O Si Si O Si Si O O O O O O O O O O O Si O O Si Si O O Hf Hf O O O Hf Hf O O O O Hf Hf O Hf O Hf Hf O O O O O O O Hf Hf O O O O O O O O O Hf Hf O O O Hf Hf O O Hf O Hf O O O O Hf O Hf Hf O Hf Hf O O O O O Hf O Hf O O O Ti Ti O O O W O Ti O Ti O O O O O W O O O O O Ti Ti O O O", "tags": "00001100111011010101000000110000100001011011001110101111010001100100101011122122111212212221211121221111211112211212122221222111222112221212122111111111111111111111111111", "positions_angstrom": [[2.664, 7.051, 7.332], [5.564, 3.476, 7.804], [6.219, 0.589, 6.834], [2.446, 10.055, 8.744], [4.359, 4.068, 11.565], [5.169, 8.046, 11.854], [6.163, 3.412, 6.303], [1.375, 8.033, 5.299], [8.042, 7.461, 13.49], [6.698, 6.729, 9.96], [10.341, 7.028, 12.007], [8.824, 4.387, 7.121], [5.182, 5.454, 11.692], [2.858, 4.069, 16.304], [7.292, 1.156, 7.946], [0.837, 5.503, 10.093], [5.41, 6.345, 5.81], [4.099, 6.991, 9.728], [6.736, 7.254, 5.5], [0.191, 10.344, 9.999], [0.376, 8.959, 7.551], [8.032, 5.595, 7.801], [9.531, 3.603, 8.361], [0.558, 3.048, 8.383], [3.46, 4.846, 8.382], [6.916, 9.828, 6.099], [1.4, 3.738, 16.913], [5.878, 0.418, 10.217], [0.179, 8.973, 5.952], [4.008, 6.889, 5.116], [3.392, 2.081, 8.404], [5.607, 4.732, 5.486], [1.286, 4.228, 10.958], [7.649, 8.38, 6.291], [3.836, 6.4, 8.259], [9.908, 4.815, 5.98], [5.872, 1.86, 5.836], [0.439, 1.421, 13.937], [5.21, 6.528, 7.408], [1.18, 8.014, 9.868], [9.681, 0.164, 11.226], [7.77, 8.082, 7.901], [5.316, 6.822, 10.811], [9.254, 6.992, 9.657], [9.162, 8.438, 5.653], [3.307, 0.58, 7.781], [7.886, 6.808, 8.868], [0.459, 4.161, 12.325], [8.544, 1.021, 10.383], [0.934, 4.253, 5.875], [2.8, 4.421, 11.449], [4.21, 3.451, 8.667], [7.178, 0.855, 9.562], [3.574, 2.625, 15.835], [1.016, 9.367, 9.004], [9.45, 8.064, 12.881], [0.987, 2.714, 5.253], [4.772, 3.361, 10.184], [1.383, 4.032, 7.404], [1.86, 5.415, 5.242], [4.829, 0.07, 7.53], [1.099, 2.989, 9.908], [9.082, 9.292, 11.852], [2.594, 0.757, 6.326], [7.766, 3.491, 6.322], [4.553, 3.052, 12.825], [0.278, 0.039, 5.446], [2.464, 6.873, 5.712], [8.171, 9.836, 15.593], [0.528, 1.597, 7.635], [0.15, 6.909, 10.427], [1.073, 1.298, 6.105], [7.863, 6.772, 19.333], [9.995, 3.657, 20.281], [8.448, 8.73, 19.71], [2.434, 8.703, 23.464], [0.964, 8.706, 22.07], [5.516, 2.583, 17.631], [8.934, 8.714, 21.863], [2.436, 1.701, 23.463], [4.248, 8.787, 19.673], [5.588, 0.16, 17.734], [3.738, 4.751, 17.509], [1.288, 10.454, 23.884], [9.789, 8.955, 18.19], [2.435, 5.199, 23.461], [10.352, 3.452, 22.348], [3.187, 1.268, 18.351], [7.689, 5.204, 23.448], [3.733, 6.951, 23.834], [5.098, 6.953, 22.358], [1.806, 1.336, 19.845], [3.732, 10.452, 23.839], [4.944, 3.284, 20.234], [7.754, 0.171, 20.009], [10.276, 2.795, 14.496], [8.935, 1.703, 21.866], [0.348, 0.38, 15.164], [0.967, 5.201, 22.065], [5.096, 10.453, 22.36], [3.751, 4.795, 19.608], [7.531, 0.928, 13.145], [5.315, 1.193, 15.082], [2.33, 9.202, 19.375], [3.68, 8.707, 21.878], [6.519, 4.887, 18.484], [8.895, 7.493, 16.155], [7.495, 3.011, 20.174], [1.998, 5.917, 19.375], [6.21, 8.704, 22.064], [5.099, 3.452, 22.357], [0.735, 4.305, 18.67], [7.933, 1.751, 18.104], [6.212, 1.701, 22.071], [0.443, 2.005, 18.647], [10.354, 6.953, 22.346], [0.96, 7.681, 18.818], [8.985, 6.956, 23.816], [6.542, 10.451, 23.882], [7.687, 8.704, 23.449], [8.938, 5.205, 21.863], [7.352, 3.466, 17.132], [1.288, 3.453, 23.884], [8.984, 10.456, 23.826], [3.684, 1.7, 21.877], [10.178, 7.301, 20.26], [9.169, 1.686, 19.687], [0.181, 6.123, 17.703], [7.69, 1.702, 23.454], [10.35, 10.456, 22.351], [3.732, 3.448, 23.833], [6.081, 6.861, 18.179], [6.181, 1.568, 19.474], [6.212, 5.204, 22.063], [6.543, 3.456, 23.879], [1.291, 6.95, 23.879], [4.761, 6.734, 20.013], [8.983, 3.455, 23.819], [10.212, 9.197, 15.984], [3.684, 5.199, 21.877], [8.199, 4.843, 19.876], [0.966, 1.704, 22.069], [6.544, 6.955, 23.877], [0.043, 0.202, 20.307], [0.825, 4.23, 14.111], [7.383, 8.01, 15.111], [9.078, 4.297, 18.056], [3.632, 8.06, 14.5], [1.993, 1.948, 13.677], [7.098, 0.669, 14.76], [7.858, 4.907, 15.875], [3.794, 1.791, 13.855], [4.925, 0.08, 20.273], [4.643, 9.002, 13.294], [6.121, 9.33, 14.353], [2.239, 3.369, 19.838], [4.159, 7.934, 17.719], [2.532, 4.698, 14.841], [1.472, 8.34, 16.692], [4.341, 1.176, 16.986], [3.962, 0.156, 13.047], [10.377, 0.956, 12.468], [6.253, 7.174, 16.202], [6.396, 8.619, 19.066], [10.368, 5.534, 14.849], [9.399, 5.724, 16.338], [3.231, 8.487, 16.218], [7.682, 2.148, 15.553], [10.334, 8.527, 14.137], [3.414, 10.292, 16.111]]}, "structure_after_r2SCAN": {"cell_angstrom": [10.5, 10.5, 29.0], "elements": "O O Si O Si O Si O O O O Si O Si O O Si O O O O O O Si O O O O Si O O O Si Si Si O O Si O O Si O Si O O Si Si O O Si O Si Si O Si Si O O O O O O O O O O O Si O O Si Si O O Hf Hf O O O Hf Hf O O O O Hf Hf O Hf O Hf Hf O O O O O O O Hf Hf O O O O O O O O O Hf Hf O O O Hf Hf O O Hf O Hf O O O O Hf O Hf Hf O Hf Hf O O O O O Hf O Hf O O O Ti Ti O O O W O Ti O Ti O O O O O W O O O O O Ti Ti O O O", "tags": "00001100111011010101000000110000100001011011001110101111010001100100101011122122111212212221211121221111211112211212122221222111222112221212122111111111111111111111111111", "positions_angstrom": [[2.664, 7.051, 7.332], [5.564, 3.476, 7.804], [6.219, 0.589, 6.834], [2.446, 10.055, 8.744], [4.357, 4.13, 11.542], [5.23, 8.123, 11.747], [6.163, 3.412, 6.303], [1.375, 8.033, 5.299], [7.978, 7.504, 13.306], [6.72, 6.71, 9.944], [10.329, 7.014, 11.954], [8.824, 4.387, 7.121], [5.174, 5.513, 11.689], [2.796, 4.172, 16.055], [7.292, 1.156, 7.946], [0.901, 5.542, 10.018], [5.41, 6.345, 5.81], [4.1, 7.006, 9.717], [6.736, 7.254, 5.5], [0.189, 10.41, 9.95], [0.376, 8.959, 7.551], [8.032, 5.595, 7.801], [9.531, 3.603, 8.361], [0.558, 3.048, 8.383], [3.46, 4.846, 8.382], [6.916, 9.828, 6.099], [1.318, 3.86, 16.633], [5.85, 0.418, 10.204], [0.179, 8.973, 5.952], [4.008, 6.889, 5.116], [3.392, 2.081, 8.404], [5.607, 4.732, 5.486], [1.301, 4.266, 10.904], [7.649, 8.38, 6.291], [3.836, 6.4, 8.259], [9.908, 4.815, 5.98], [5.872, 1.86, 5.836], [0.368, 1.517, 13.843], [5.21, 6.528, 7.408], [1.182, 8.067, 9.885], [9.645, 0.199, 11.149], [7.77, 8.082, 7.901], [5.336, 6.846, 10.771], [9.284, 6.99, 9.61], [9.162, 8.438, 5.653], [3.307, 0.58, 7.781], [7.902, 6.807, 8.853], [0.384, 4.2, 12.21], [8.519, 1.068, 10.333], [0.934, 4.253, 5.875], [2.792, 4.459, 11.45], [4.21, 3.451, 8.667], [7.143, 0.865, 9.551], [3.46, 2.703, 15.617], [1.008, 9.397, 8.991], [9.411, 8.087, 12.745], [0.987, 2.714, 5.253], [4.774, 3.398, 10.179], [1.383, 4.032, 7.404], [1.86, 5.415, 5.242], [4.829, 0.07, 7.53], [1.12, 3.0, 9.895], [9.051, 9.295, 11.7], [2.594, 0.757, 6.326], [7.766, 3.491, 6.322], [4.581, 3.115, 12.787], [0.278, 0.039, 5.446], [2.464, 6.873, 5.712], [8.084, 9.93, 15.335], [0.528, 1.597, 7.635], [0.174, 6.921, 10.38], [1.073, 1.298, 6.105], [7.76, 6.844, 19.018], [9.881, 3.752, 19.998], [8.319, 8.804, 19.442], [2.306, 8.79, 23.182], [0.836, 8.793, 21.788], [5.403, 2.645, 17.366], [8.807, 8.801, 21.581], [2.308, 1.788, 23.181], [4.152, 8.881, 19.382], [5.46, 0.21, 17.5], [3.662, 4.865, 17.252], [1.16, 10.542, 23.602], [9.68, 9.06, 17.954], [2.307, 5.286, 23.179], [10.224, 3.54, 22.066], [3.079, 1.357, 18.106], [7.561, 5.292, 23.166], [3.605, 7.039, 23.552], [4.97, 7.041, 22.076], [1.691, 1.434, 19.577], [3.604, 10.54, 23.557], [4.837, 3.372, 19.962], [7.648, 0.251, 19.742], [10.206, 2.891, 14.396], [8.807, 1.791, 21.584], [0.304, 0.482, 15.075], [0.839, 5.289, 21.783], [4.968, 10.54, 22.078], [3.64, 4.885, 19.348], [7.375, 0.95, 12.889], [5.198, 1.247, 14.882], [2.232, 9.286, 19.093], [3.553, 8.794, 21.596], [6.398, 4.955, 18.216], [8.745, 7.601, 15.975], [7.392, 3.087, 19.895], [1.892, 6.009, 19.096], [6.082, 8.792, 21.782], [4.971, 3.54, 22.076], [0.623, 4.388, 18.392], [7.815, 1.824, 17.827], [6.085, 1.789, 21.789], [0.336, 2.112, 18.371], [10.226, 7.041, 22.064], [0.858, 7.755, 18.567], [8.858, 7.044, 23.534], [6.414, 10.539, 23.6], [7.56, 8.792, 23.168], [8.81, 5.293, 21.581], [7.23, 3.537, 16.854], [1.16, 3.541, 23.602], [8.856, 10.544, 23.544], [3.556, 1.788, 21.595], [10.053, 7.386, 19.995], [9.057, 1.77, 19.396], [0.026, 6.207, 17.488], [7.562, 1.79, 23.172], [10.222, 10.544, 22.069], [3.605, 3.536, 23.552], [5.964, 6.924, 17.898], [6.065, 1.652, 19.226], [6.085, 5.292, 21.782], [6.415, 3.544, 23.597], [1.163, 7.038, 23.597], [4.648, 6.823, 19.738], [8.855, 3.542, 23.537], [10.101, 9.296, 15.814], [3.556, 5.287, 21.595], [8.081, 4.925, 19.598], [0.838, 1.792, 21.787], [6.416, 7.043, 23.595], [-0.057, 0.291, 20.028], [0.739, 4.337, 13.987], [7.265, 8.082, 14.886], [8.956, 4.363, 17.774], [3.496, 8.118, 14.258], [1.901, 2.034, 13.501], [6.983, 0.735, 14.517], [7.729, 4.998, 15.611], [3.696, 1.839, 13.677], [4.821, 0.165, 20.008], [4.535, 9.082, 13.101], [5.983, 9.409, 14.189], [2.132, 3.469, 19.566], [4.058, 8.01, 17.44], [2.479, 4.827, 14.608], [1.352, 8.381, 16.474], [4.23, 1.231, 16.735], [3.855, 0.23, 12.831], [10.268, 0.992, 12.42], [6.112, 7.224, 15.92], [6.283, 8.688, 18.786], [10.274, 5.674, 14.66], [9.248, 5.825, 16.116], [3.096, 8.558, 15.969], [7.566, 2.242, 15.254], [10.27, 8.607, 13.991], [3.268, 10.37, 15.855]]}, "run_times": ["melt and quench of 2 cells with the learned potential PET-MAD, 64 runs (170 atoms): 3,708 to 6,446 s each on 4 vCPUs (AMD EPYC).", "r²SCAN relaxation, 128 runs (170 atoms): 111 to 1,023 s each on 16 vCPUs (AMD EPYC, Intel Xeon).", "HSE06 single point, 4 runs (170 atoms): 633 to 946 s each on 16 vCPUs (AMD EPYC, Intel Xeon)."]}